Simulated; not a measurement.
{"formula": "TmPdIn", "space_group": "P-62m", "property": "electric field gradients and quadrupole couplings", "method": {"name": "r²SCAN", "program": "our DFT code", "known_error": "In our tests on 74 crystals, 83 quadrupole couplings of various elements lay typically 10% from the measured ones, and within 25% four times in five, though small ones can be far off."}, "notes": ["The gradients are for atoms at rest. Vzz is the tensor's principal value of largest size. A coupling is the size of eQVzz/h, for the isotope's tabulated quadrupole moment Q (Stone, IAEA, INDC(NDS)-0833, 2021). A site's number counts its element's sites in the structure's order.", "Spin–orbit coupling is left out, which can move the gradients at and beside In. In our tests it moved some heavy elements' by next to nothing, and Bi's in Bi₂Se₃ by over half.", "In our tests on five metals of lanthanides with 4f in the core, each relaxed in both codes, our DFT code's and VASP's gradients at atoms other than the lanthanide and Pt differed by up to a quarter, and small ones and their asymmetries by more.", "Any hyperfine field from the 4f moments of Tm is left out.", "The remaining notes are on the crystal's structure and ground state.", "Tm is calculated as trivalent, with its 4f electrons held in the core, so their moment and levels are left out. Its PAW file is pslibrary's, regenerated with an added f projector that was set by agreement with VASP."], "caution": "Some of these results are doubtful; see the notes after them.", "structure": {"cell": {"a": 7.622, "c": 3.757}, "sites": [["Tm", "3f", 0.4071, 0, 0], ["Pd", "1a", 0, 0, 0], ["Pd", "2d", "1/3", "2/3", 0.5], ["In", "3g", 0.7387, 0, 0.5]], "relaxed_in": "r²SCAN", "starting_structure": "a calculated one from the Materials Project"}, "values": {"sites": {"Tm": {"Vzz_1e21_V_per_m2": null}, "Pd1": {"Vzz_1e21_V_per_m2": 4.5, "asymmetry": 0.0, "isotope": "105Pd", "quadrupole_coupling_size_MHz": 71.9, "highest_NQR_line_MHz": 21.6}, "Pd2": {"Vzz_1e21_V_per_m2": 14.9, "asymmetry": 0.0, "isotope": "105Pd", "quadrupole_coupling_size_MHz": 238, "highest_NQR_line_MHz": 71.3}, "In": {"Vzz_1e21_V_per_m2": -5.95, "asymmetry": 0.64, "Vzz_axis": "at right angles to c", "isotope": "115In", "quadrupole_coupling_size_MHz": 111, "highest_NQR_line_MHz": 17.9}}}, "ground_state": {"method": "r²SCAN", "program": "our DFT code", "energy_above_hull_meV_per_atom": 0, "magnetic_order_without_4f_moments": "none"}, "notes_on_the_results": {"notes": ["In 10²¹ V/m², Vzz comes out as +5.98 (asymmetry 0.14) at Tm. That isn't given as a value, since the 4f electrons are frozen as a round shell, which leaves out their own gradient.", "By Löwdin's projections, In's p orbital along the axis of Vzz holds 0.89 electrons, and the two across it 0.77 each on average. These counts move charge from anions to cations, so they compare only between sites with like neighbours, and to about 0.03 electron. In our tests an imbalance of under 0.2 electron followed the gradient poorly.", "The gradient at Pd1 and Pd2 is what is left of large parts that cancel. In our repeats of gradients over 0.3 × 10²¹ V/m² that passed our other checks, our DFT code's and VASP's sizes differed by over a quarter at 3 of 36 sites of Pd and 12 of 55 of Pt.", "At Pd1 and Pd2, a coarser mesh of k-points may change the gradient by up to a quarter, or by 0.04 × 10²¹ V/m² where it is small.", "The remaining notes are on the crystal's structure and ground state.", "Learned potentials relaxed some other structures of this formula and put them higher, and DFT didn't calculate them, so one may still be lower."]}, "run_times": {"this_property": ["Our DFT code, r²SCAN single point with electric field gradients (9 atoms, 2,662 k-points): 29 s on 16 vCPUs (AMD EPYC).", "Our DFT code, r²SCAN single point with electric field gradients (9 atoms, 1,377 k-points): 66 s on 4 vCPUs (AMD EPYC).", "Our DFT code, r²SCAN single point (9 atoms, 686 k-points): 33 s on 4 vCPUs (AMD EPYC).", "Together these used 14 vCPU-minutes."]}}